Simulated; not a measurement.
{"formula": "K2CdUTe4", "space_group": "P2/m", "property": "band gap", "method": {"name": "HSE06, without phonons or spin–orbit coupling", "program": "dft", "known_error": "We have no test on such magnets, and in our tests on four magnetic dioxides of actinides HSE06 missed the measured gap by 0.3 eV on average."}, "notes": ["The least direct gap is taken within one spin.", "HSE06 with spin–orbit coupling isn't set up here for magnets.", "Spin–orbit coupling, which is left out, splits a partly filled f shell, and may change this gap markedly.", "Coordinates of k are in the reciprocal axes of the conventional cell.", "The remaining notes are on the crystal's structure and ground state.", "A partly filled 5f shell has several states in r²SCAN, and a calculation can end in one that is up to 0.1 eV per atom above the lowest, with another gap and another ranking of the magnetic orders. In our tests, r²SCAN's volumes for metals with moments on uranium ran from 4% too small to 7% too large.", "DFT can miss strong correlation in the 5f bands of uranium, so the real states at the Fermi level may be quite different.", "r²SCAN+rVV10 can give a metal moments that are too large, or that the real one lacks, and can choose the wrong order."], "caution": "The crystal's structure or ground state is in some doubt; see the notes after the results.", "structure": {"cell": {"a": 7.726, "b": 4.457, "c": 8.552, "beta": 108.78}, "sites": [["K", "1a", 0, 0, 0], ["K", "1e", 0.5, 0.5, 0], ["Cd", "1f", 0, 0.5, 0.5], ["U", "1g", 0.5, 0, 0.5], ["Te", "2m", 0.2311, 0, 0.6998], ["Te", "2n", 0.271, 0.5, 0.2826]], "relaxed_in": "r²SCAN+rVV10", "starting_structure": "a calculated one from the Alexandria database"}, "values": {"band_gap_eV": 1.4, "gap_type": "indirect", "valence_top_at": "zone-boundary point k = (0.5, 0, 0)", "conduction_bottom_at": "zone-boundary point k = (0, 0.5, 0)", "least_direct_gap_eV": 1.62, "least_direct_gap_at": "zone-boundary point k = (0.5, 0, −0.5)", "band_gap_with_spin_orbit_eV": null}, "ground_state": {"method": "r²SCAN+rVV10", "program": "dft", "energy_above_hull_meV_per_atom": 46, "band_gap_eV": 0.0, "band_gap_with_spin_orbit_eV": 0.0, "magnetic_order": "ferromagnetic", "kind_of_order_is_decided_in_this_method": false}, "notes_on_the_results": {"notes": ["Both edges belong to the majority spin.", "The structure was relaxed as a metal's, since r²SCAN+rVV10 leaves it no gap.", "The remaining notes are on the crystal's structure and ground state.", "The ground state's moments on uranium are the spins alone, without the orbital moments that spin–orbit coupling brings. The real moments on uranium, and their order, may be quite different, and in many such metals they vanish.", "The magnetic order is undecided, since the lowest states are too close to rank with confidence."]}, "run_times": {"this_property": ["HSE06 single point with band energies, 2 runs (8 atoms, 54 k-points, bands at 11 k-points, spin-polarised): 7.3 to 17 min each on 16 vCPUs.", "PBEsol+U single point, 2 runs (8 atoms, 12 k-points, spin-polarised): 19 to 52 s each on 4 vCPUs (Intel Xeon).", "PBEsol+U search for the lowest filling of the orbitals (8 atoms, 12 k-points, spin-polarised, light settings): 46 s on 4 vCPUs (Intel Xeon).", "Together these used 6.5 vCPU-hours."]}}